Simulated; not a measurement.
{"formula": "Sc4MgAu5", "space_group": "P4/mmm", "property": "orbital make-up of the electronic states", "method": {"name": "r²SCAN, with Löwdin's projections of the states", "program": "our DFT code", "known_error": "In our tests on 61 crystals, our DFT code and VASP agreed within 0.05 eV on a centre and 1 point on a share nine times in ten, but another choice of orbitals often changes a share by 10 to 60% of itself, and typically moves a centre by 0.1 eV, or by 0.3 for an early metal's d and 0.7 for a metal's p."}, "notes": ["Our DFT code projects the states on free atoms' orbitals, made orthogonal by Löwdin's method, and our own script averages over energy, so counts and shares are approximate.", "A shell's centre is the mean energy of the middle 80% of its filled states, over all its element's atoms, and its marks are the means around their 10% and 90% points. Its count includes its share of the bonds, so a formally empty shell has one too.", "Energies are from the Fermi level, and states are counted down to −12 eV, or −17 for Sc 3d. A shell may have gaps between its marks, so its centre is a mean and needn't be a level. Weight in a distant band can pull a mark far out, and the centre too.", "Densities of states are of both spins, and are converged to about 5%, except beside narrow peaks and in dips. Those at the Fermi level are averaged over about 0.1 eV, so beside a steep edge they take in its tail.", "The rest of the states lies in shells that aren't named, such as most elements' outer s, or in no orbital, as between the atoms. Most metals' empty p shells aren't projected on, so their neighbours' counts and shares take in part of that weight.", "The d shell of Sc is wide enough to take in part of the neighbours' states, so its weight in the filled states and at the Fermi level can be too high.", "These states are calculated without spin–orbit coupling, which would split Au 5d."], "structure": {"cell": {"a": 3.363, "c": 16.853}, "sites": [["Sc", "2g", 0, 0, 0.1952], ["Sc", "2g", 0, 0, 0.3989], ["Mg", "1a", 0, 0, 0], ["Au", "1d", 0.5, 0.5, 0.5], ["Au", "2h", 0.5, 0.5, 0.0993], ["Au", "2h", 0.5, 0.5, 0.2985]], "relaxed_in": "r²SCAN", "starting_structure": "a calculated one from the Alexandria database"}, "values": {"filled_shells": {"Sc 3d": {"electrons_per_atom": 1.9, "centre_eV": -2.51, "lower_mark_eV": -5.9, "upper_mark_eV": -0.3}, "Au 5d": {"electrons_per_atom": 9.6, "centre_eV": -5.19, "lower_mark_eV": -6.0, "upper_mark_eV": -4.1}}, "states_at_the_fermi_level_per_eV_per_atom": 0.56, "mean_states_per_eV_per_atom_in_ranges_from_the_fermi_level": {"−1.5 to 0 eV": 0.49, "−0.3 to 0 eV": 0.52, "0 to 0.3 eV": 0.6, "0 to 1.5 eV": 0.94}, "shares_at_the_fermi_level_percent": {"Sc 3d": 57, "Au 5d": 8, "the rest": 35}, "states_at_the_fermi_level_per_eV_per_atom_of_its_element": {"Sc 3d": 0.79, "Au 5d": 0.086}}, "ground_state": {"method": "r²SCAN", "program": "our DFT code", "energy_above_hull_meV_per_atom": 17, "magnetic_order": "none"}, "notes_on_the_results": {"notes": ["Within 1.5 eV of the Fermi level the density of states, per eV and atom and averaged over about 0.1 eV, is highest (1.24) at +0.70 eV. Within 1.5 eV of the Fermi level it is lowest (0.29) at the lower end of that range."]}, "run_times": {"this_property": ["Our DFT code, r²SCAN single point with density of states (10 atoms, 363 k-points, 1,600-point k-mesh for the density of states): 22 s on 16 vCPUs (AMD EPYC)."]}}